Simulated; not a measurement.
{"formula": "BeGeN2", "space_group": "I-42d", "property": "Bader charges", "method": {"name": "r²SCAN, with Bader's analysis of the density", "program": "our DFT code", "known_error": "In our tests on over 100 crystals, our DFT code's and VASP's mean charges of an element differed by 0.01 e in the median, and by about 0.3 e at most, in perchlorates, where our DFT code's match a calculation with all the electrons."}, "notes": ["A Bader charge is not an oxidation state: in a salt it's usually smaller, and in an alloy it also counts how the atoms share the space.", "Our own script averages the atoms' charges, and gives any maximum of the density on a bond between two like atoms of a non-metal or metalloid to those atoms.", "The remaining notes are on the crystal's structure and ground state.", "The gap in r²SCAN is typically 20 to 30% too narrow, by our tests."], "structure": {"cell": {"a": 4.177, "c": 8.429}, "sites": [["Be", "4a", 0, 0, 0], ["Ge", "4b", 0, 0, 0.5], ["N", "8d", 0.2321, 0.25, 0.125]], "relaxed_in": "r²SCAN", "starting_structure": "a calculated one from the Alexandria database"}, "values": {"mean_charges_e": {"Be": 1.73, "Ge": 2.05, "N": -1.89}, "mean_basin_volumes_Å3": {"Be": 1.6, "Ge": 8.3, "N": 13.5}}, "ground_state": {"method": "r²SCAN", "program": "our DFT code", "energy_above_hull_meV_per_atom": 0, "magnetic_order": "none"}, "run_times": {"this_property": ["Our DFT code, r²SCAN single point with Bader charges (8 atoms, 600 k-points): 10 s on 4 vCPUs (AMD EPYC)."]}}